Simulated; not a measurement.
{"formula": "Ba3Ti2O7", "space_group": "Fmm2", "property": "orbital make-up of the electronic states", "method": {"name": "r²SCAN, with Löwdin's projections of the states", "program": "our DFT code", "known_error": "In our tests on 61 crystals, our DFT code and VASP agreed within 0.05 eV on a centre and 1 point on a share nine times in ten, but another choice of orbitals often changes a share by 10 to 60% of itself, and typically moves a centre by 0.1 eV, or by 0.3 for an early metal's d and 0.7 for a metal's p."}, "notes": ["Our DFT code projects the states on free atoms' orbitals, made orthogonal by Löwdin's method, and our own script averages over energy, so counts and shares are approximate.", "A shell's centre is the mean energy of the middle 80% of its filled states, over all its element's atoms, and its marks are the means around their 10% and 90% points. Its count includes its share of the bonds, so a formally empty shell has one too.", "What a shell has below the lowest energy that is counted, as in the 2s bands of N, O and F, is left out, so its count can be short.", "Energies are from the valence-band top, and states are counted down to −12 eV, or −17 for Ba 5p. A shell may have gaps between its marks, so its centre is a mean and needn't be a level. Weight in a distant band can pull a mark far out, and the centre too.", "The shares of the highest filled and the lowest empty state are means over any states that are degenerate with them. Those within 0.3 eV can differ, since a flatter band nearby can outweigh that state.", "The rest of the states lies in shells that aren't named, such as most elements' outer s, or in no orbital, as between the atoms. Most metals' empty p shells aren't projected on, so their neighbours' counts and shares take in part of that weight.", "The empty d shell of Ba is projected on for the shares, and not for the counts.", "The d shell of Ba is wide enough to take in part of the neighbours' states, so its weight in the filled states can be too high.", "These states are calculated without spin–orbit coupling, which would split Ba 5p.", "The remaining notes are on the crystal's structure and ground state.", "The gap in r²SCAN is typically 20 to 30% too narrow, by our tests."], "values": {"filled_shells": {"Ba 5p": {"electrons_per_atom": 5.9, "centre_eV": -10.39, "lower_mark_eV": -10.9, "upper_mark_eV": -8.8}, "Ti 3d": {"electrons_per_atom": 2.0, "centre_eV": -2.72, "lower_mark_eV": -3.9, "upper_mark_eV": -1.4}, "O 2p": {"electrons_per_atom": 5.1, "centre_eV": -1.76, "lower_mark_eV": -3.5, "upper_mark_eV": -0.4}}, "shares_within_0.3_eV_of_the_valence_band_top_percent": {"O 2p": 94, "Ba 5d": 2, "Ti 3d": 1, "the rest": 3}, "shares_within_0.3_eV_of_the_conduction_band_bottom_percent": {"Ti 3d": 87, "O 2p": 8, "Ba 5d": 4, "the rest": 1}, "shares_of_the_highest_filled_state_percent": {"O 2p": 97, "Ba 5d": 1, "the rest": 2}, "shares_of_the_lowest_empty_state_percent": {"Ti 3d": 86, "O 2p": 8, "Ba 5d": 5, "the rest": 1}}, "structure": {"cell": {"a": 5.697, "b": 21.234, "c": 5.714}, "sites": [["Ba", "4a", 0, 0, 0], ["Ba", "8c", 0, 0.1835, 0.0014], ["Ti", "8c", 0, 0.095, 0.4882], ["O", "4a", 0, 0, 0.5147], ["O", "8c", 0, 0.1861, 0.5142], ["O", "16e", 0.245, 0.0945, 0.2659]], "relaxed_in": "r²SCAN", "starting_structure": "a calculated one from the Materials Project"}, "ground_state": {"method": "r²SCAN", "program": "our DFT code", "energy_above_hull_meV_per_atom": 5, "magnetic_order": "none"}, "notes_on_the_results": {"notes": ["The highest energy at which Ba 5p holds most of the states is −9.74 eV, and the next band begins 5.45 eV above that."]}, "run_times": {"this_property": ["Our DFT code, r²SCAN single point with density of states, 2 runs (12 atoms, 7×7×7 k-mesh, 14×14×14 k-mesh for the density of states): 44 to 47 s each on 16 vCPUs (AMD EPYC).", "Of these, the runs added for the analysis of the shells (methods run: r²SCAN) used 13 vCPU-minutes.", "Of these, the runs added for the analysis of the band edges (methods run: r²SCAN) used 12 vCPU-minutes.", "A calculation may also rest on runs that weren't added for it."]}}